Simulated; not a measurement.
{"formula": "CaCuTi(PO4)3", "space_group": "R3c", "property": "magnetic ground state among collinear orders", "method": {"name": "r²SCAN", "program": "dft", "known_error": "On insulators without a U in our tests, it told rightly whether a magnet has a net moment or is an antiferromagnet in 124 of 135, missed measured ordered moments by 0.4 μB on average, and gave an order to 9 of 22 that really have none. Its competing phases and elements may have used any of our builds. Put on one zero, their energies agreed within 0.13 meV per atom in nine of ten, but about one magnetic run in fifty ended in another state."}, "notes": ["The moments are spins alone, and a site's is that within a sphere whose radius is about 0.4 of its atom's shortest bond.", "A label such as O1 counts that element's sites, in the structure's order."], "caution": "Some of these results are doubtful; see the notes after them.", "values": {"magnetic_order": "antiferromagnetic", "kind_of_order_is_decided_in_this_method": true, "net_moment_μB_per_formula_unit": 0.0, "site_moments_μB": {"Cu": [1.08, -1.08], "O1": [0.08, -0.08], "O4": [0.07, -0.07]}, "list_of_orders": [{"order": "the ground state's order (spins opposed in all of the Cu–Cu pairs at 6.10 Å)", "energy_meV_per_magnetic_atom": -81}, {"order": "spins opposed in 2/3 of the Cu–Cu pairs at 6.10 Å", "energy_meV_per_magnetic_atom": -55}, {"order": "spins opposed in half of the Cu–Cu pairs at 6.10 Å", "energy_meV_per_magnetic_atom": -43}, {"order": "spins opposed in 1/3 of the Cu–Cu pairs at 6.10 Å", "energy_meV_per_magnetic_atom": -28}, {"order": "parallel spins", "energy_meV_per_magnetic_atom": 0}]}, "structure": {"cell": {"a": 8.509, "c": 21.642}, "sites": [["Ca", "6a", 0, 0, -0.0009], ["Cu", "6a", 0, 0, 0.1435], ["Ti", "6a", 0, 0, 0.3506], ["P", "18b", 0.0435, 0.3794, 0.4124], ["O", "18b", 0.0273, 0.209, 0.6866], ["O", "18b", 0.0306, 0.1913, 0.4121], ["O", "18b", 0.1537, 0.4734, 0.471], ["O", "18b", 0.1683, 0.4808, 0.7482]], "relaxed_in": "r²SCAN", "starting_structure": "a calculated one from the Materials Project"}, "ground_state": {"method": "r²SCAN", "program": "dft", "energy_above_hull_meV_per_atom": 48}, "notes_on_the_results": {"notes": ["By their coarse meshes of k-points, the list's energies can be several meV off.", "Spins are opposed in all of the Cu–Cu pairs at 6.09 Å and in none at 8.51 Å. The spins form alternating (001) layers, 3.6 Å apart. With its spins parallel, the net moment is 2.00 μB per formula unit, which counts the spin outside the spheres too.", "This is the lowest state found from six collinear starts. The list's distances and energies, per Cu, are from rougher runs with fewer k-points, on the structure relaxed from parallel spins. With the two compared states relaxed and with the full k-points, this state lies 86 meV per Cu below parallel spins. The list leaves out the state without moments, which lies at +478.", "Without a U, the gap in r²SCAN of a compound with moments on an open d shell can be several times too narrow."]}}